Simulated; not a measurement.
{"formula": "Ca2RhTaO6", "space_group": "P2_1/c", "property": "relaxed structure and formation energy", "method": {"name": "r²SCAN", "program": "dft", "known_error": "On oxides and halides in our tests, it missed measured formation enthalpies by 0.07 eV per atom and volumes by 1% on average. Its competing phases and elements may have used any of our builds. Put on one zero, their energies agreed within 0.13 meV per atom in nine of ten, but about one magnetic run in fifty ended in another state."}, "notes": ["A learned potential took the relaxation's first steps, and DFT finished it. No distortion of lower symmetry was looked for, except any that an order of spins or orbitals brings, so the crystal may be unstable against one.", "The values with spin–orbit coupling rest on a further run, with no atom moved. All the others leave it out.", "The hull is built from a list of measured and predicted phases of these elements, in the same method. Most of those were relaxed by a learned potential and then loosely by DFT, which in a few left the potential's cell as it was.", "In our tests the cohesive energies of 22 transition metals missed by 0.4 eV per atom on average, and a compound carries its elements' errors in proportion.", "A label such as O1 counts that element's sites, in the structure's order.", "The formation energy is relative to fcc Ca, fcc Rh, bcc Ta and O₂ molecules.", "Our list of phases has no other structure of this formula, so none was compared.", "In our tests on compounds of Rh, Ir, Pd, Pt or Au with oxygen or a halogen, the gap in r²SCAN was typically 30 to 50% narrower than HSE06's, which may itself be too wide."], "values": {"formation_energy_eV_per_atom": -2.748, "energy_above_hull_meV_per_atom": 2, "cohesive_energy_eV_per_atom": 6.21, "band_gap_eV": 1.57, "gap_is_direct": false, "least_direct_gap_eV": 1.58, "density_g_per_cm3": 6.52, "volume_Å3_per_atom": 11.71, "magnetic_order": "none", "formation_energy_with_spin_orbit_eV_per_atom": -2.749, "band_gap_with_spin_orbit_eV": 1.53, "least_direct_gap_with_spin_orbit_eV": 1.57, "dimensions_of_bonding": 3, "is_polar": false, "nearest_neighbours_Å": {"Ta–O": 1.98, "Rh–O": 2.04, "Ca–O": 2.32}, "neighbours": {"Ca": "8 O at 2.32 to 2.76 Å [1 more O at 3.18 Å]", "Rh": "6 O (4 at 2.04 and 2 at 2.05 Å) [RhO₆ octahedron]", "Ta": "6 O at 1.98 Å [TaO₆ octahedron]", "O1": "1 Ta at 1.98 Å, 1 Rh at 2.04 Å (Ta–O–Rh 151°) and 3 Ca (1 at 2.36, 1 at 2.60 and 1 at 2.67 Å)", "O2": "1 Ta at 1.98 Å, 1 Rh at 2.05 Å (Ta–O–Rh 150°) and 3 Ca (1 at 2.36, 1 at 2.57 and 1 at 2.76 Å)", "O3": "1 Ta at 1.98 Å, 1 Rh at 2.04 Å (Ta–O–Rh 149°) and 2 Ca at 2.32 and 2.41 Å"}, "shortest_distances_of_other_pairs_Å": {"Ca–Rh": 3.15, "Ca–Ta": 3.17, "Ca–Ca": 3.79, "Rh–Ta": 3.87}, "lowest_mixture_of_other_formulas": [{"formula": "Ca4Ta2O9", "space_group": "P2_1/c", "share_of_atoms": 0.375, "formation_energy_eV_per_atom": -3.342, "structure_is_from": "the Materials Project"}, {"formula": "CaRh2O4", "space_group": "Pnma", "share_of_atoms": 0.35, "formation_energy_eV_per_atom": -1.662, "structure_is_from": "the Materials Project"}, {"formula": "Ca2Ta2O7", "space_group": "P2_1", "share_of_atoms": 0.275, "formation_energy_eV_per_atom": -3.328, "structure_is_by_analogy": true}], "energy_above_that_mixture_meV_per_atom": 2}, "structure": {"cell": {"a": 5.423, "b": 5.577, "c": 9.406, "beta": 124.59}, "sites": [["Ca", "4e", 0.2341, 0.0529, 0.7475], ["Rh", "2a", 0, 0, 0], ["Ta", "2d", 0.5, 0, 0.5], ["O", "4e", 0.1602, 0.1994, 0.4549], ["O", "4e", 0.2525, 0.7098, 0.45], ["O", "4e", 0.3466, 0.0283, 0.2535]], "relaxed_in": "r²SCAN", "before_relaxation": {"source": "a calculated one from the Alexandria database", "space_group": "P2_1/c", "cell": {"a": 5.477, "b": 5.639, "c": 9.501, "beta": 124.56}, "sites": [["Ca", "4e", 0.2336, 0.0532, 0.7472], ["Rh", "2a", 0, 0, 0], ["Ta", "2d", 0.5, 0, 0.5], ["O", "4e", 0.1596, 0.1983, 0.4544], ["O", "4e", 0.252, 0.7101, 0.4486], ["O", "4e", 0.3492, 0.0296, 0.254]]}}, "notes_on_the_results": {"notes": ["Through its 8 O, Ca shares faces with 1 Rh and 1 Ta, edges with 4 Ca, 2 Rh and 2 Ta, and corners with 6 Ca, 1 Rh and 1 Ta. Through its 6 O, Rh shares faces with 2 Ca, edges with 4 Ca, and corners with 2 Ca and 6 Ta. Through its 6 O, Ta shares faces with 2 Ca, edges with 4 Ca, and corners with 2 Ca and 6 Rh.", "The relaxed crystal is itself among the listed phases, one from Alexandria.", "No moments survive from a start with parallel spins.", "The band gap is indirect, from a point near k = (0.4, 0.41, −0.32) to Γ. The least direct gap lies at Γ. Here k is in the reciprocal axes of the conventional cell."]}, "run_times": {"relaxation_and_ground_state": ["The learned potential PET-MAD, first guess at the structure, which DFT may not use (20 atoms): 27 s on 4 vCPUs (Intel Xeon).", "r²SCAN single point, 2 runs (20 atoms): 12 s (24 k-points) and 22 s (36 k-points, spin-polarised) on 4 vCPUs (AMD EPYC).", "r²SCAN single point (20 atoms, 168 k-points): 15 s on 16 vCPUs (AMD EPYC).", "r²SCAN relaxation (20 atoms, 36 k-points, 5 steps): 13 s on 16 vCPUs (AMD EPYC).", "r²SCAN single point with band energies, 2 runs (20 atoms, 36 k-points): 10 s (bands at 58 k-points) and 11 s (bands at 97 k-points) on 16 vCPUs (AMD EPYC).", "r²SCAN single point with band energies (20 atoms, 36 k-points, bands at 15 k-points): 14 s on 4 vCPUs (AMD EPYC).", "r²SCAN+SOC single point with band energies (20 atoms, 24 k-points, bands at 14 k-points): 13 s on 16 vCPUs (AMD EPYC).", "Together these used 22 vCPU-minutes."]}}